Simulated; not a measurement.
{"formula": "CaMnSiO4(OH)", "space_group": "P2_12_12_1", "property": "piezoelectric response", "method": {"name": "r²SCAN+U (U = 1.7 eV on Mn), from the Berry phases and stresses of strained cells, the Born charges and the vibrations at Γ, at 0 K, with those charges from Berry phases, and with the electronic permittivity in HSE06, in its magnetic order", "program": "dft", "known_error": "In our tests of r²SCAN on three crystals like wurtzite, d₃₃ was 2 to 20% from the measured one, and a soft crystal's coefficients, or those whose electrons' and atoms' parts largely cancel, can be much further off; none of those tests was on a magnet."}, "notes": ["Perturbation theory here doesn't take r²SCAN with spin, so the electronic permittivity, on which k² and g rest in part, is HSE06's. In our tests HSE06's electronic permittivity was 5% below the measured one in MnO, and 7 to 25% below PBEsol+U's in four oxides. The H nuclei's zero-point motion is left out, and can change the response greatly where a hydrogen bond is short or a group of atoms turns easily.", "The coefficients are the independent ones of one domain, in Voigt's notation, with x along a and y in the plane of a and b. e is for a held strain, and d for a free crystal. Both change sign in the inverted crystal.", "The remaining notes are on the crystal's structure and ground state.", "In our tests on oxides, the gap in r²SCAN with a U missed measured ones by 0.5 eV on average, and was about as often too wide as too narrow.", "r²SCAN+U can choose the wrong magnetic order, or give one to a crystal that really has none."], "caution": "Some of these results are doubtful; see the notes after them.", "structure": {"cell": {"a": 5.856, "b": 7.237, "c": 8.714}, "sites": [["Ca", "4a", 0.0203, 0.1224, 0.3222], ["Mn", "4a", 0.2468, 0.2567, 0.9966], ["H", "4a", 0.0259, 0.9277, 0.9757], ["Si", "4a", 0.0114, 0.6315, 0.8185], ["O", "4a", 0.0024, 0.1071, 0.0591], ["O", "4a", 0.0096, 0.9566, 0.5643], ["O", "4a", 0.0793, 0.7992, 0.9408], ["O", "4a", 0.2271, 0.1599, 0.7751], ["O", "4a", 0.2382, 0.6236, 0.7092]], "relaxed_in": "r²SCAN+U (U = 1.7 eV on Mn)", "starting_structure": "a measured one from the Crystallography Open Database"}, "values": {"largest_longitudinal_e_C_per_m2": 0.05, "largest_longitudinal_d_pC_per_N": 0.5, "largest_shear_d_pC_per_N": 1.8, "size_of_hydrostatic_d_pC_per_N": 0.0, "largest_longitudinal_g_mV_m_per_N": 5.6, "largest_thickness_coupling_k2_percent": 0.0, "largest_shear_thickness_coupling_k2_percent": 0.1, "largest_clamped_film_e31f_C_per_m2": 0.09, "largest_harvesting_figure_GPa": 0.1, "e_C_per_m2": {"e14": 0.06, "e25": -0.02, "e36": 0.09}, "d_pC_per_N": {"d14": 1.0, "d25": -0.2, "d36": 1.8}, "elastic_constants_GPa": {"C11": 208, "C12": 46.5, "C13": 84.2, "C22": 178, "C23": 89.6, "C33": 227, "C44": 61.1, "C55": 72.7, "C66": 50.4}}, "ground_state": {"method": "r²SCAN+U", "program": "dft", "energy_above_hull_meV_per_atom": 0, "magnetic_order": "ferromagnetic"}, "notes_on_the_results": {"notes": ["The longitudinal e is largest in size along (x, y, z) = (0.58, 0.58, 0.58), at +0.05 C/m². Of that, −0.07 comes from the electrons with the atoms held, and +0.12 from the atoms' shifts, to which the vibration at 904 cm⁻¹ (57% O and 42% Si, by kinetic energy) gives +0.08.", "A plate's most nearly longitudinal thickness vibration has a coupling k² of under 0.1%, however the plate is cut. A shear thickness vibration's k² is up to 0.1%, with the normal along (x, y, z) = (0.71, 0.00, 0.70). Its motion is along (x, y, z) = (0.00, 1.00, 0.00), with an e of 0.07 C/m² in size and a stiffness at zero field of 55.7 GPa. The static permittivity along that normal is 9.6.", "In a film that its substrate holds in the plane, the transverse coefficient e₃₁,f, which is the charge on its faces for a stretch in the plane, is up to 0.09 C/m² in size, with the film's normal along c. With that normal, e₃₁,f is −0.09 C/m² for a stretch along (x, y, z) = (0.71, −0.71, 0.00), against +0.09 for one across that. Of the −0.09, +0.05 comes from the electrons with the atoms held, and −0.14 from the atoms' shifts, to which the vibration at 326 cm⁻¹ (63% O and 26% Mn, by kinetic energy) gives −0.11. The harvesting figure e₃₁,f²/ε is up to 0.10 GPa, with the normal along c, where the film's relative permittivity is 9.0.", "In size, the largest longitudinal d is 0.5 pC/N, along (x, y, z) = (0.58, 0.58, 0.58). The largest voltage coefficient g of a plate with electrodes on its faces, which is d over the free crystal's permittivity, both along its normal, is 5.6 mV m/N, along (x, y, z) = (0.57, 0.57, 0.59). The largest shear coefficient of any cut is 1.8 pC/N in size, with the field along c, and the shear in the plane normal to the field. The crystal isn't polar, so an equal pressure on all sides gives no polarisation.", "No total e here reaches 0.1 C/m², and two programs' values can differ by 0.02 C/m², so e and the figures that follow from it are rough.", "For comparison, the crystal was relaxed again and calculated wholly in PBEsol, with a U of 3.9 eV on Mn. Its volume there is 0.8% smaller. Its gap on the k-mesh is then 1.26 eV. That gives a largest longitudinal e of 0.12 C/m² and d of 1.1 pC/N. That relaxation, and any run in PBEsol with phonons or Berry phases, count in this record's times, but not in its values.", "The remaining notes are on the crystal's structure and ground state.", "The gap depends on the magnetic order: on the k-points of the final runs in r²SCAN+U, an order with opposed spins at +1.3 meV per Mn has a gap about 0.3 eV wider than the given order's."]}, "run_times": {"this_property": ["r²SCAN+U finite-difference Γ-point phonons with their ground state (36 atoms, 54 k-points, spin-polarised): 29 min on 16 vCPUs (Intel Xeon).", "r²SCAN+U single point with Berry-phase polarisation, 62 runs (36 atoms, spin-polarised): from 23 s to 2.4 min (both of those: 80 k-points) on 16 vCPUs, summing to 55 min.", "HSE06 single point (36 atoms, 18 k-points, spin-polarised): 6.0 min on 16 vCPUs (Intel Xeon).", "HSE06 DFPT permittivity and Born charges with their ground state (36 atoms, 18 k-points, further k-points of its own for the field's response, spin-polarised): 11 min on 32 vCPUs (Intel Xeon).", "PBEsol+U single point, 2 runs (36 atoms, 24 k-points, spin-polarised): 20 to 24 s each on 4 vCPUs (AMD EPYC).", "PBEsol+U single point (36 atoms, 120 k-points, spin-polarised): 24 s on 16 vCPUs (AMD EPYC).", "PBEsol+U search for the lowest filling of the orbitals (36 atoms, 8 k-points, spin-polarised, light settings): 23 s on 4 vCPUs (Intel Xeon).", "PBEsol+U relaxation (36 atoms, 24 k-points, spin-polarised, 8 steps): 29 s on 16 vCPUs (Intel Xeon).", "PBEsol+U single point with band energies, 2 runs (36 atoms, 120 k-points, spin-polarised): 63 s (bands at 8 k-points) and 1.7 min (bands at 53 k-points) on 16 vCPUs (Intel Xeon).", "PBEsol+U DFPT Γ-point phonons, permittivity and Born charges with their ground state (36 atoms, 72 k-points, further k-points of its own for the field's response, spin-polarised): 4.7 min on 16 vCPUs (AMD EPYC).", "PBEsol+U single point with Berry-phase polarisation, 7 runs (36 atoms, 120 k-points, spin-polarised): 23 to 65 s each on 16 vCPUs, summing to 4.1 min.", "Together these used 33 vCPU-hours."]}}